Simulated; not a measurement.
{"formula": "Ti2O3", "space_group": "Cc", "property": "orbital make-up of the electronic states", "method": {"name": "r²SCAN+U (U = 1.4 eV on Ti), with Löwdin's projections of the states", "program": "our DFT code", "known_error": "In our tests on eleven compounds of Cr to Ni, VASP's U, which acts on other orbitals than our DFT code's, gave the d states 1 to 9 points more of the valence edge, in one made the lowest empty state another band's, and moved the d states' centre up by up to 0.4 eV and the anion's p down by up to 0.6 in the five where those were compared, while another choice of orbitals often changes a share by 10 to 60% of itself."}, "notes": ["Our DFT code projects the states on free atoms' orbitals, made orthogonal by Löwdin's method, and our own script averages over energy, so counts and shares are approximate.", "A shell's centre is the mean energy of the middle 80% of its filled states, over all its element's atoms, and its marks are the means around their 10% and 90% points. Its count includes its share of the bonds, so a formally empty shell has one too.", "What a shell has below the lowest energy that is counted, as in the 2s bands of N, O and F, is left out, so its count can be short.", "Energies are from the valence-band top, and states are counted down to −12 eV. A shell may have gaps between its marks, so its centre is a mean and needn't be a level. Weight in a distant band can pull a mark far out, and the centre too.", "The U lowers the filled states of the shell that it acts on and raises the empty ones, so these figures depend on its size.", "The shares of the highest filled and the lowest empty state are means over any states that are degenerate with them. Those within 0.3 eV can differ, since a flatter band nearby can outweigh that state.", "The rest of the states lies in shells that aren't named, such as most elements' outer s, or in no orbital, as between the atoms. Most metals' empty p shells aren't projected on, so their neighbours' counts and shares take in part of that weight.", "The remaining notes are on the crystal's structure and ground state.", "r²SCAN+U can choose the wrong magnetic order, or give one to a crystal that really has none.", "A U can give moments to a compound with one d electron that really has none, as it does the metal SrVO₃, and VO₂, whose ions really pair.", "With a U, an order of the d orbitals can distort a crystal far more than it really does."], "caution": "The crystal's structure or ground state is in some doubt; see the notes after the results.", "values": {"filled_shells": {"Ti 3d": {"electrons_per_atom": 2.1, "centre_eV": -3.61, "lower_mark_eV": -6.8, "upper_mark_eV": -0.3}, "O 2p": {"electrons_per_atom": 5.0, "centre_eV": -5.24, "lower_mark_eV": -6.8, "upper_mark_eV": -3.8}}, "shares_within_0.3_eV_of_the_valence_band_top_percent": {"Ti 3d": 83, "O 2p": 15, "the rest": 2}, "shares_within_0.3_eV_of_the_conduction_band_bottom_percent": {"Ti 3d": 90, "O 2p": 8, "the rest": 2}, "shares_of_the_highest_filled_state_percent": {"Ti 3d": 83, "O 2p": 15, "the rest": 3}, "shares_of_the_lowest_empty_state_percent": {"Ti 3d": 89, "O 2p": 9, "the rest": 3}}, "structure": {"cell": {"a": 5.238, "b": 9.109, "c": 9.579, "beta": 91.09}, "sites": [["Ti", "4a", 0, 0.0042, 0], ["Ti", "4a", 0.0028, 0.3293, 0.4614], ["Ti", "4a", 0.0046, 0.3311, 0.7489], ["Ti", "4a", 0.0049, 0.3396, 0.0358], ["O", "4a", 0.1455, 0.1756, 0.6084], ["O", "4a", 0.1616, 0.4732, 0.6145], ["O", "4a", 0.1863, 0.1662, 0.1052], ["O", "4a", 0.3203, 0.3491, 0.8908], ["O", "4a", 0.3528, 0.0146, 0.393], ["O", "4a", 0.3604, 0.3143, 0.3821]], "relaxed_in": "r²SCAN+U (U = 1.4 eV on Ti)", "starting_structure": "a calculated one from the Materials Project"}, "ground_state": {"method": "r²SCAN+U", "program": "our DFT code", "energy_above_hull_meV_per_atom": 68, "magnetic_order": "antiferromagnetic", "kind_of_order_is_decided_in_this_method": false}, "notes_on_the_results": {"notes": ["The remaining notes are on the crystal's structure and ground state.", "The crystal's relaxation began in space group P-31c with 20 atoms in the primitive cell, and didn't keep that symmetry.", "The crystal lies 68 meV per atom above another structure of this formula, one from OQMD in space group Immm.", "Another structure of this formula, one from the Materials Project in space group C2/c, lies 56 meV per atom below the crystal.", "The magnetic order is undecided, since the lowest states are too close to rank with confidence.", "The electrons with a U may settle in several states, and this is the lowest that a search found in this cell."]}, "run_times": {"this_property": ["Our DFT code, r²SCAN+U single point with density of states (20 atoms, 147 k-points, 864-point k-mesh for the density of states, spin-polarised): 9.4 min on 16 vCPUs (Intel Xeon)."]}}